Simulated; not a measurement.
{"formula": "Cu3NbS4", "space_group": "P-43m", "property": "relaxed structure and ground state", "method": {"name": "BEEF-vdW", "program": "VASP 6.6.1", "in_general": "The crystal is relaxed with density functional theory in VASP, a plane-wave PAW code, using BEEF-vdW, a nonlocal van der Waals functional that was trained on molecules, solids and surfaces, with spin. DFT starts from a learned potential's guess (PET-MAD or PET-OMat) where that lies near the starting structure, and from the starting structure too where the guess goes far. A few collinear magnetic orders are tried wherever a moment survives, and the relaxation keeps the starting symmetry unless such an order lowers it. All this is at 0 K, for perfectly ordered crystals, without zero-point energy, spin–orbit coupling or a Hubbard U. VASP gives the energies, forces and stresses, and our own optimiser moves the atoms and the cell, with the stress corrected for the finite cutoff."}, "values": {"volume_Å3_per_atom": 21.7, "density_g_per_cm3": 3.94, "formation_energy_eV_per_atom": -0.613, "band_gap_eV": 1.69, "least_direct_gap_eV": 2.06, "magnetic_order": "none"}, "structure": {"cell": {"a": 5.578}, "sites": [["Cu", "3c", 0, 0.5, 0.5], ["Nb", "1b", 0.5, 0.5, 0.5], ["S", "4e", 0.2592, 0.2592, 0.2592]], "relaxed_in": "BEEF-vdW", "starting_structure": "a measured one from the Crystallography Open Database", "before_relaxation": {"space_group": "P-43m", "cell": {"a": 5.5}, "sites": [["Cu", "3c", 0, 0.5, 0.5], ["Nb", "1b", 0.5, 0.5, 0.5], ["S", "4e", 0.2574, 0.2574, 0.2574]]}}, "measured": ["Measured at 294 K: a = 5.500 Å (Kars et al., Acta Crystallographica E, 2005; COD 2206580). The relaxed volume is 4.3% larger. In the measured cell, the relaxed fractional coordinates put every atom within 0.02 Å of its measured place."], "notes_on_the_results": {"notes": ["Relaxed Cu₃NbS₄: space group P-43m, 8 atoms in the primitive cell, 21.70 Å³ per atom, 3.94 g/cm³", "Neighbours: Cu has 4 S at 2.39 Å and 2 Nb at 2.79 Å [CuS₄ tetrahedron, angles 105 to 112°]. Nb has 4 S at 2.33 Å and 6 Cu at 2.79 Å [NbS₄ tetrahedron]. S has 1 Nb at 2.33 Å and 3 Cu at 2.39 Å. The shortest Cu–Cu distance is 3.94 Å.", "Formation energy: −0.613 eV per atom, from fcc Cu (space group Fm-3m), bcc Nb (space group Im-3m) and orthorhombic S₈ (space group Fddd).", "Magnetism: no moments survive from a start with parallel spins.", "Band gap (BEEF-vdW): 1.69 eV, indirect, from R to X. The least direct gap is 2.06 eV, at a point near k = (0.5, 0.5, 0.3). Here k is in the reciprocal axes of the conventional cell."]}, "run_times": {"this_calculation": ["VASP, BEEF-vdW single point, 2 runs (8 atoms): 51 s (108 k-points) and 58 s (32 k-points, spin-polarised, light settings) on 16 vCPUs (AMD EPYC).", "The learned potential PET-OMat, finite-difference Hessian to precondition DFT's relaxation (8 atoms): 9 s on 4 vCPUs (AMD EPYC).", "VASP, BEEF-vdW relaxation (8 atoms, 32 k-points, 3 steps): 1.9 min on 16 vCPUs (AMD EPYC).", "VASP, BEEF-vdW single point with band energies (8 atoms, 54 k-points, bands at 71 k-points): 2.2 min on 16 vCPUs (AMD EPYC).", "Together these used 97 vCPU-minutes."]}}